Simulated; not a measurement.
{"material": "AlN with Mg on 16.7% of the cation sites and Ti on 16.7% of the cation sites, as a (0001) film at +2% biaxial strain", "series": ["AlN with n Mg on cation sites and n Ti on cation sites, in a cell of 48 formula units, as a film at +2% strain: the number n changes", "AlN with 8 Mg on cation sites and 8 Ti on cation sites, in a cell of 48 formula units, as a film: the strain changes", "AlN with 8 X on cation sites and 8 Ti on cation sites, in a cell of 48 formula units, as a film at +2% strain: the element X changes", "AlN with 8 Mg on cation sites and 8 X on cation sites, in a cell of 48 formula units, as a film at +2% strain: the element X changes"], "method": "Plane-wave PAW DFT in our DFT code, with static nuclei, in a neutral periodic cell of 48 formula units, Al32Mg8Ti8N48. Structures were searched with the learned potential PET-MAD, which also proposed the steps, and relaxed on r²SCAN+rVV10's forces at the k-point (¼, ¼, ¼). Values in r²SCAN, PBEsol and LDA are each relaxed again in that functional, on its own lattice, and HSE06's are single points on the r²SCAN+rVV10 structures. Energies, gaps and charges are taken on four k-points that include Γ, after a search for lower electronic states, which also tries spin in the main method, and in the others if the gap is narrow. A gap is between the last filled and the first empty level there, a defect's included. The smooth cutoff is centred at 570 eV, or 510 eV in HSE06. The film is a bulk cell with no surfaces, whose plane is held at this strain from the same composition's stress-free wurtzite phase (positive is tensile). Its height is free. The cations are in one fixed quasi-random arrangement. Coordinations are Hoppe's effective ones, with their weighted bond lengths. The dopants' and vacancies' sites aren't searched again in the reversed state, so it can differ in energy. Uniform reversal is a climbing elastic band on which the columns of atoms along c are held in step. The atoms are otherwise free. A barrier is its top over the starting state. That top wasn't tested for a second unstable direction, so a lower way may lie beside it. The polarisation is half the charge that a reversal moves along c, by Berry phases. Those phases, and the images' and the reversed state's energies, are at (¼, ¼, ¼). The steepest slope is the field along c at which the band's own path would run downhill throughout. Nothing is relaxed in a field, so it only estimates the intrinsic coercive field. Real films switch by nuclei and moving walls, at lower fields. The free path holds no atoms, and its barrier depends on the cell's size. It was searched with PET-MAD, on which its way between the saddles rests. The other methods have only the saddle that is highest in the main one.", "known_errors": ["The checks against measurements give mean differences, for r²SCAN+rVV10 unless another method is named. Our marks were set beforehand. A value's is in brackets, and changes between compositions or stresses have to be within 50% of their size, with 80% going the right way.", "The polarisation, against the remanent one of AlScN, AlBN, AlYN, AlGdN, GaScN and ZnMgO films: 7% off on 15 values (mark 10%); the changes are 37% off; 6 of 6 go the right way. This met our marks.", "The steepest slope of a uniform reversal's energy against its polarisation, in stress-free cells, against alloy films' coercive fields: 4.0 times as large on 9 values (mark 50%). This missed our marks. In clamped AlScN it's 6 times. Films switch by nuclei and moving walls.", "That slope's relative changes, against those of coercive fields: the changes are 39% off; 12 of 14 go the right way. This met our marks.", "Barriers have no measured values. Other dopants weren't checked, nor the effects of vacancies.", "VASP's r²SCAN+rVV10 differs by 1% on 6 barriers (of 228 meV per formula unit on average).", "In undoped crystals, on 24 barriers (of 409 meV per formula unit on average), the differences from the RPA are 3% for r²SCAN+rVV10, 4% for r²SCAN, 8% for PBEsol, 4% for LDA and 2% for HSE06.", "The free path is searched twice, the second time harder, and the lower sound one is kept. ", "Our DFT code warns that the Berry phases' mesh is coarse, but 2×2×4 k-points changed 7 polarisations by 0.2% at most.", "Another quasi-random arrangement of the dopants changed 12 uniform barriers by 4% on average, and 19 meV per formula unit at most."], "starting_state": {"r²SCAN+rVV10": {"a_A": 3.249, "c_A": 4.901, "c_over_a": 1.508, "mean_u": 0.3959, "least_and_most_buckling_of_a_column_A": [0.34, 0.6], "volume_per_cation_site_A3": 22.41, "by_element": {"Al": {"coordination": 3.9, "bond_A": 1.908, "bader_charge_e": 2.49}, "Mg": {"coordination": 3.9, "bond_A": 2.07, "bader_charge_e": 1.7}, "Ti": {"coordination": 3.9, "bond_A": 1.933, "bader_charge_e": 2.04}, "N": {"coordination": 3.8, "bond_A": 1.93, "bader_charge_e": -2.29}}, "mean_stress_in_the_plane_GPa": 6.5}, "gap_eV": {"r²SCAN+rVV10": 1.79, "HSE06": 2.71}}, "uniform_reversal": {"by the layered hexagonal structure": {"motion": "Each buckled layer flattens, and buckles the other way.", "barrier_meV_per_formula_unit": {"r²SCAN+rVV10": 123.7, "r²SCAN": 134.0, "PBEsol": 96.4, "LDA": 86.1, "HSE06": 126.2}, "polarisation_uC_per_cm2": {"r²SCAN+rVV10": 112.6, "r²SCAN": 113.2, "PBEsol": 110.6, "LDA": 111.0}, "steepest_slope_as_a_field_there_and_back_MV_per_cm": {"r²SCAN+rVV10": [14.5, 14.1], "r²SCAN": [15.5, 15.0], "PBEsol": [11.8, 11.4], "LDA": [11.0, 10.7]}, "reversed_state's_energy_meV_per_formula_unit": {"r²SCAN+rVV10": -1.7, "r²SCAN": -1.4, "PBEsol": -2.0, "LDA": -2.4}, "r²SCAN+rVV10": {"anions'_mean_travel_against_the_cations_A": 1.018, "effective_charge_of_an_anion_over_that_travel_e": -3.09, "images": {"charge_switched_uC_per_cm2": [0.0, 8.2, 19.0, 33.5, 52.0, 77.4, 110.1, 145.7, 171.7, 190.9, 205.8, 216.8, 225.3], "energy_meV_per_formula_unit": [0.0, 7.6, 27.6, 56.7, 87.3, 113.2, 123.4, 111.7, 85.2, 54.6, 25.7, 5.9, -1.7], "largest_force_left_eV_per_A": 0.07}}, "top": {"r²SCAN+rVV10": {"a_A": 3.249, "c_A": 4.319, "c_over_a": 1.329, "mean_u": 0.4978, "least_and_most_buckling_of_a_column_A": [-0.01, 0.03], "volume_per_cation_site_A3": 19.75, "by_element": {"Al": {"coordination": 4.0, "bond_A": 1.893, "bader_charge_e": 2.52}, "Mg": {"coordination": 4.5, "bond_A": 2.025, "bader_charge_e": 1.7}, "Ti": {"coordination": 4.3, "bond_A": 1.936, "bader_charge_e": 2.04}, "N": {"coordination": 4.1, "bond_A": 1.917, "bader_charge_e": -2.31}}, "mean_stress_in_the_plane_GPa": -16.9}, "gap_eV": {"r²SCAN+rVV10": 0.66, "HSE06": 1.47}}}}, "lowest_free_path_found": {"search": "PET-MAD relaxed 10 paths, towards 1 reversed state. The one that was kept, by its r²SCAN+rVV10 top, began as the route by the layered hexagonal structure, taken by single columns. It has 17 high summits in PET-MAD, of which r²SCAN+rVV10 refined 1.", "barrier_meV_per_formula_unit": {"r²SCAN+rVV10": 60.8, "PBEsol": 57.3, "LDA": 58.5, "HSE06": 58.4}, "r²SCAN+rVV10": {"barrier_eV_per_cell": 2.92, "barrier_over_the_lowest_uniform_one": 0.49, "columns_at_the_top": {"under a fifth of the way": 14, "on their way": 1, "over four fifths of the way": 9}}, "top": {"r²SCAN+rVV10": {"a_A": 3.249, "c_A": 4.914, "c_over_a": 1.512, "mean_u": 0.4795, "least_and_most_buckling_of_a_column_A": [-0.61, 0.59], "volume_per_cation_site_A3": 22.47, "by_element": {"Al": {"coordination": 3.9, "bond_A": 1.9, "bader_charge_e": 2.5}, "Mg": {"coordination": 4.0, "bond_A": 2.066, "bader_charge_e": 1.7}, "Ti": {"coordination": 3.9, "bond_A": 1.932, "bader_charge_e": 2.04}, "N": {"coordination": 3.8, "bond_A": 1.924, "bader_charge_e": -2.29}}, "mean_stress_in_the_plane_GPa": 4.6}, "gap_eV": {"r²SCAN+rVV10": 1.81, "HSE06": 2.73}}}, "changes": {"from": "AlN with Mg on 16.7% of the cation sites and Ti on 16.7% of the cation sites, as a (0001) film at 0% biaxial strain", "the barrier to uniform reversal by the layered hexagonal structure, in meV per formula unit": {"r²SCAN+rVV10": -129.3, "r²SCAN": -128.0, "PBEsol": -123.6, "LDA": -127.9, "HSE06": -127.4, "methods_agree_on_the_sign": "yes"}, "the barrier on the lowest free path found, in meV per formula unit": {"r²SCAN+rVV10": -7.8, "PBEsol": -7.2, "LDA": -8.3, "HSE06": -7.5, "methods_agree_on_the_sign": "yes among these, but there is no value in r²SCAN"}, "the polarisation that reverses by the layered hexagonal structure, in μC/cm²": {"r²SCAN+rVV10": -11.8, "r²SCAN": -11.3, "PBEsol": -12.6, "LDA": -13.7, "methods_agree_on_the_sign": "yes"}}, "r²SCAN+rVV10_structure_at_the_top_by_the_layered_hexagonal_structure": {"cell_A": [[9.748, 0.0, 0.0], [0.0, 11.256, 0.0], [0.0, 0.0, 8.638]], "fractional_positions": {"Al": "0.9990 0.0057 0.9754; 0.1659 0.2489 0.9774; 0.0023 0.1643 0.2259; 0.9933 0.0018 0.4732; 0.1656 0.2481 0.4715; 0.0007 0.1671 0.7228; 0.1614 0.4142 0.7214; 0.9946 0.6704 0.2263; 0.1679 0.9231 0.2248; 0.9964 0.4996 0.4732; 0.9925 0.6669 0.7223; 0.1652 0.9215 0.7240; 0.3336 0.1653 0.2318; 0.4997 0.4111 0.2252; 0.5015 0.2472 0.4855; 0.3339 0.5011 0.9632; 0.5047 0.7483 0.9564; 0.5014 0.9206 0.2191; 0.5099 0.7527 0.4930; 0.5031 0.9182 0.7309; 0.8348 0.2457 0.9674; 0.6639 0.1642 0.2264; 0.6690 0.9978 0.4731; 0.8324 0.2452 0.4820; 0.6690 0.1622 0.7241; 0.8356 0.4127 0.7210; 0.6652 0.4967 0.9596; 0.8333 0.9225 0.2109; 0.6688 0.4993 0.4903; 0.8286 0.7564 0.4784; 0.6742 0.6666 0.7291; 0.8344 0.9203 0.7376", "Mg": "0.1685 0.4144 0.2266; 0.3364 0.9996 0.9725; 0.3394 0.9998 0.4767; 0.3288 0.1628 0.7171; 0.5022 0.4165 0.7248; 0.3342 0.6728 0.7244; 0.6659 0.0002 0.9760; 0.8293 0.7546 0.9700", "Ti": "0.0010 0.4979 0.9753; 0.1651 0.7546 0.9691; 0.1611 0.7536 0.4793; 0.4985 0.2499 0.9624; 0.3385 0.6678 0.2233; 0.3335 0.4977 0.4879; 0.8299 0.4104 0.2284; 0.6687 0.6653 0.2202", "N": "0.0013 0.0009 0.2252; 0.1645 0.2422 0.2223; 0.9976 0.1671 0.4724; 0.1600 0.4181 0.4759; 0.0012 0.0031 0.7211; 0.1546 0.2553 0.7241; 0.9996 0.1694 0.9741; 0.1691 0.4183 0.9697; 0.9907 0.5062 0.2216; 0.1615 0.7516 0.2233; 0.9921 0.6642 0.4702; 0.1538 0.9135 0.4701; 0.9964 0.5015 0.7243; 0.1522 0.7540 0.7225; 0.0028 0.6629 0.9756; 0.1555 0.9152 0.9762; 0.3330 0.9988 0.2246; 0.5021 0.2495 0.2236; 0.3336 0.1787 0.4664; 0.5048 0.4164 0.4685; 0.3327 0.9860 0.7225; 0.5101 0.2449 0.7256; 0.3315 0.1757 0.9808; 0.4981 0.4226 0.9793; 0.3435 0.5043 0.2265; 0.5045 0.7505 0.2252; 0.3383 0.6715 0.4687; 0.5128 0.9093 0.4679; 0.3230 0.4983 0.7181; 0.5145 0.7502 0.7228; 0.3365 0.6668 0.9788; 0.5027 0.9039 0.9793; 0.6683 0.0017 0.2306; 0.8339 0.2449 0.2240; 0.6683 0.1670 0.4717; 0.8337 0.4135 0.4731; 0.6694 0.0000 0.7156; 0.8338 0.2493 0.7232; 0.6703 0.1743 0.9765; 0.8305 0.4123 0.9748; 0.6646 0.4936 0.2248; 0.8332 0.7543 0.2292; 0.6693 0.6621 0.4698; 0.8350 0.9175 0.4719; 0.6800 0.5031 0.7232; 0.8337 0.7522 0.7168; 0.6607 0.6570 0.9781; 0.8436 0.9237 0.9738"}}, "notes_on_the_results": {"doubts": ["In r²SCAN no saddle was found near the free path's top, so it has no value there."]}, "run_times": ["one route's r²SCAN+rVV10 relaxations and elastic bands in our DFT code, with starts and steps from PET-MAD (96 atoms): 705 s on 8 vCPUs (AMD EPYC 9755).", "a search for paths with PET-MAD, and its r²SCAN+rVV10 saddles in our DFT code, 2 runs (96 atoms): 2,731 to 6,602 s each on 16 vCPUs (AMD EPYC 9755).", "r²SCAN+rVV10 single points in our DFT code, with a search for lower electronic states and Bader charges (96 atoms): 579 s on 8 vCPUs (AMD EPYC 9755).", "the phases, bands and saddle relaxed again in r²SCAN, in our DFT code, with steps from PET-MAD (96 atoms): 780 s on 8 vCPUs (AMD EPYC 9755).", "r²SCAN single points in our DFT code, with a search for lower electronic states (96 atoms): 550 s on 8 vCPUs (AMD EPYC 9755).", "the phases, bands and saddle relaxed again in PBEsol, in our DFT code, with steps from PET-MAD (96 atoms): 424 s on 8 vCPUs (AMD EPYC 9755).", "PBEsol single points in our DFT code, with a search for lower electronic states (96 atoms): 230 s on 8 vCPUs (AMD EPYC 9755).", "the phases, bands and saddle relaxed again in LDA, in our DFT code, with steps from PET-MAD (96 atoms): 408 s on 8 vCPUs (AMD EPYC 9755).", "LDA single points in our DFT code, with a search for lower electronic states (96 atoms): 201 s on 8 vCPUs (AMD EPYC 9755).", "HSE06 single points in our DFT code, with a search for lower electronic states (96 atoms): 59 s on one H100.", "r²SCAN+rVV10 single points in our DFT code, with a search for lower electronic states and Berry phases (96 atoms): 451 s on 8 vCPUs (AMD EPYC 9755).", "r²SCAN single points in our DFT code, with a search for lower electronic states and Berry phases (96 atoms): 529 s on 8 vCPUs (AMD EPYC 9755).", "PBEsol single points in our DFT code, with a search for lower electronic states and Berry phases (96 atoms): 132 s on 8 vCPUs (AMD EPYC 9755).", "LDA single points in our DFT code, with a search for lower electronic states and Berry phases (96 atoms): 107 s on 8 vCPUs (AMD EPYC 9755)."]}